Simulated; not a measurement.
{"formula": "LaCo3O6", "space_group": "C2/m", "property": "Bader charges", "method": {"name": "r²SCAN+U (U = 2.3 eV on Co), with Bader's analysis of the density", "program": "our DFT code", "known_error": "In our tests on over 100 crystals, our DFT code's and VASP's mean charges of an element differed by 0.01 e in the median, and by about 0.3 e at most, in perchlorates, where our DFT code's match a calculation with all the electrons."}, "notes": ["A Bader charge is not an oxidation state: in a salt it's usually smaller, and in an alloy it also counts how the atoms share the space.", "Our own script averages the atoms' charges, and gives any maximum of the density on a bond between two like atoms of a non-metal or metalloid to those atoms.", "The remaining notes are on the crystal's structure and ground state.", "In a compound of low-spin Fe, Co or Ni without moments, the gap in r²SCAN+U can be too wide as well as too narrow."], "structure": {"cell": {"a": 4.897, "b": 8.479, "c": 5.813, "beta": 106.19}, "sites": [["La", "2a", 0, 0, 0], ["Co", "2d", 0, 0.5, 0.5], ["Co", "4h", 0, 0.1679, 0.5], ["O", "4i", 0.2261, 0, 0.6787], ["O", "8j", 0.2262, 0.3332, 0.6801]], "relaxed_in": "r²SCAN+U (U = 2.3 eV on Co)", "starting_structure": "a guess, made by putting other elements into another crystal's structure, and relaxing or resizing it with learned potentials"}, "values": {"mean_charges_e": {"La": 2.24, "Co": 1.48, "O": -1.11}, "mean_basin_volumes_Å3": {"La": 20.3, "Co": 7.2, "O": 12.4}}, "ground_state": {"method": "r²SCAN+U", "program": "our DFT code", "energy_above_hull_meV_per_atom": 6, "magnetic_order": "none"}, "run_times": {"this_property": ["Our DFT code, r²SCAN+U single point with Bader charges (10 atoms, 360 k-points): 1.7 min on 4 vCPUs (Intel Xeon)."]}}